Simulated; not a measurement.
{"formula": "Cr3Ir", "space_group": "Pm-3n", "property": "sound speeds, the Debye temperature, and rough estimates of the thermal conductivity", "method": {"name": "Christoffel's equation for sound, starting from the crystal as relaxed in vdW-DF2", "program": "VASP 6.6.1", "run_in": "vdW-DF2", "by_quantity": ["Debye temperature, longitudinal speed of sound, transverse speed of sound: vdW-DF2, from the elastic constants"], "in_general": "The elastic constants, from strained cells in the ground state's own method, give the speeds and the Debye temperature. Cahill's model gives the conductivity of a glass, and Slack's formula a rough one for the crystal, with no scattering calculated and the anharmonicity guessed from Poisson's ratio. In our test on 51 measured crystals, with r²SCAN's elastic constants, Slack's was typically off by a factor of 2.6, either way. The ground state's own program gives the stresses. Our own scripts fit the elastic constants to them, and apply the published formulas."}, "structure": {"cell": {"a": 4.78}, "sites": [["Cr", "6c", 0.25, 0, 0.5], ["Ir", "2a", 0, 0, 0]], "relaxed_in": "vdW-DF2", "starting_structure": "a measured one from the Crystallography Open Database"}, "values": {"longitudinal_sound_speed_of_a_polycrystal_in_km/s": 5.27, "shear_sound_speed_of_a_polycrystal_in_km/s": 2.81, "Debye_mean_of_the_sound_speeds_in_km/s": 3.12, "highest_sound_speed_in_any_direction_in_km/s": 5.62, "lowest_sound_speed_in_any_direction_in_km/s": 2.53, "acoustic_impedance_of_a_polycrystal_in_MRayl": 55.8, "Debye_temperature_from_the_elastic_constants_in_K": 389, "least_lattice_thermal_conductivity_at_300_K_by_Cahill's_model_in_W/(m_K)": 0.94, "lattice_thermal_conductivity_at_300_K_by_Slack's_formula_in_W/(m_K)": null}, "notes_on_the_results": {"notes": ["Sound, from the elastic constants by VASP's vdW-DF2: in a polycrystal 5.27 km/s lengthwise and 2.81 in shear, from a bulk modulus of 183 GPa, a shear modulus of 83.8 GPa and a density of 10.59 g/cm³. Its acoustic impedance is 55.8 MRayl.", "The three waves' speeds in km/s are 5.62, 2.53 and 2.53 along a. Over all directions they range from 2.53 to 5.62.", "Debye temperature: 389 K, from a mean speed of 3.12 km/s, which is over the single crystal's directions and weights the slowest waves most.", "Cahill's model gives 0.94 W/(m K) at 300 K for the conductivity that its lattice would have as a glass, which is roughly the least that it could have.", "In vdW-DF2 it is a metal, whose electrons carry and scatter heat, so Slack's estimate is left out."]}, "run_times": {"this_calculation": ["The learned potential PET-OMat, finite-difference Hessian to precondition DFT's relaxation, 5 runs (8 atoms): 9 s each on 4 vCPUs (Intel Xeon), summing to 45 s.", "VASP, vdW-DF2 relaxation in a fixed cell for the elastic constants, 5 runs (8 atoms, 14×14×14 k-mesh, spin-polarised): from 24 min (3 steps) to 3.2 h (4 steps) on 16 vCPUs, summing to 11 h.", "Together these used 180 vCPU-hours."]}}